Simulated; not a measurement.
{"formula": "TlSrFeCl5", "space_group": "C2/c", "property": "effective masses", "method": {"name": "r²SCAN+U+rVV10 without spin–orbit coupling or phonons, as the bare bands' conductivity masses, averaged over each edge's carriers at 300 K", "program": "The DFT code and BoltzTraP2 26.3.1"}, "notes": ["A carrier's mass is the harmonic mean over directions.", "The distance to the next band is the least at one k-point, among the states within 0.1 eV of the edge.", "A density-of-states mass is that of one band with both spins which would hold as many carriers.", "The moments are held in their order, which a real crystal may have lost at 300 K. Another order, even of nearly the same energy, can halve or double a heavy mass.", "Values are capped at 50 mₑ. A heavier mass is only rough, and the interpolation's noise can make it far too light.", "These masses can depend strongly on the U, and with the same U two codes differed by a quarter in one of our tests. Real carriers in such a crystal may hop as small polarons, which are left out.", "Coordinates of k are in the reciprocal axes of the conventional cell.", "The remaining notes are on the crystal's structure and ground state.", "In our tests on five chlorides and bromides, the gap in r²SCAN with a U was up to 1.5 eV too narrow.", "r²SCAN+U+rVV10 can choose the wrong magnetic order, or give one to a crystal that really has none."], "caution": "Some of these results are doubtful; see the notes after them.", "structure": {"cell": {"a": 8.825, "b": 12.257, "c": 9.783, "beta": 111.66}, "sites": [["Tl", "4e", 0, 0.3513, 0.25], ["Sr", "4a", 0, 0, 0], ["Fe", "4e", 0, 0.6796, 0.25], ["Cl", "4e", 0, 0.1065, 0.25], ["Cl", "8f", 0.1266, 0.2102, 0.6301], ["Cl", "8f", 0.1667, 0.4271, 0.9454]], "relaxed_in": "r²SCAN+U+rVV10 (U = 2.5 eV on Fe)", "starting_structure": "a calculated one from the Alexandria database"}, "values": {"electron_mass_mₑ": 30, "electron_masses_by_direction_mₑ": {"at 5° from [10−1]": 15, "at 11° from [101]": 44, "along b": "over 50"}, "electron_density_of_states_mass_mₑ": 13, "effective_density_of_conduction_states_at_300_K_per_cm3": 1.2e+21, "conduction_bottom_at": "zone-boundary point k = (0.5, 0.5, −0.5)", "distance_to_the_next_conduction_band_of_its_spin_eV": 0.0, "distance_to_the_conduction_bottom_of_the_other_spin_eV": 0.99, "hole_mass_mₑ": 5.8, "hole_masses_by_direction_mₑ": {"along b": 4.4, "at 5° from the normal to the bc plane": 4.7, "at 5° from c": 12}, "hole_density_of_states_mass_mₑ": 2.9, "effective_density_of_valence_states_at_300_K_per_cm3": 1.3e+20, "valence_top_at": "zone-boundary point k = (0, 1, 0)", "distance_to_the_next_valence_band_of_its_spin_eV": 0.0, "distance_to_the_valence_top_of_the_other_spin_eV": 0.86}, "ground_state": {"method": "r²SCAN+U+rVV10", "program": "dft", "energy_above_hull_meV_per_atom": 101, "magnetic_order": "ferromagnetic", "kind_of_order_is_decided_in_this_method": false}, "notes_on_the_results": {"notes": ["Electrons, whose edge lies at the zone-boundary point k = (0.5, 0.5, −0.5): 15.3 mₑ at 5° from [10−1], 44.3 at 11° from [101] and 94 along b, with a harmonic mean of 30.4. Their density-of-states mass, that of one band with both spins which would hold as many carriers as all their valleys do, is 13.4 mₑ. At the edge's own wavevector, the next band of its spin lies 0.04 eV higher. Among the states within 0.1 eV of the edge, that vertical distance falls to zero. The other spin's edge lies about 0.99 eV higher.", "A check of the slopes at some points suggests that the interpolation makes the electrons about 8% too heavy.", "The remaining notes are on the crystal's structure and ground state.", "The magnetic order is undecided, since the lowest states are too close to rank with confidence.", "The gap depends on the order: in r²SCAN+U+rVV10 and on the same k-points, another state, with opposed spins and no net moment, has a gap that is 0.08 eV wider."], "on_the_method": {"known_error": "We have no test on magnets or on bands as narrow as its electrons' and holes', whose masses depend strongly on the functional and the U, and whose real carriers often hop as small polarons."}}, "run_times": {"this_property": ["r²SCAN+U+rVV10 single point with band energies, 5 runs (16 atoms, 96 k-points, spin-polarised): from 23 s (bands at 12 k-points) to 94 s (bands at 320 k-points) on 16 vCPUs, summing to 5.0 min.", "BoltzTraP2, band interpolation and Boltzmann transport (16 atoms, 7 bands, 226 irreducible k-points): 4 s on 4 vCPUs (AMD EPYC).", "Together these used 81 vCPU-minutes."]}}